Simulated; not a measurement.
{"material": "amorphous SiO₂/largely crystalline HfO₂ with an oxide layer of Th", "family": "dipole layers between amorphous silica and largely crystalline hafnia", "design": {"dopant": "Th", "codopant": null, "share": 50}, "added_cations_1e14_per_cm2": {"Th": 7.26}, "method": "Learned potentials made this structure. NEP89 quenched the two films, and PET-MAD relaxed them, and then, with every mass set to 25 u, melted the middle of the stack at 5000 K, held it at 3200 K for 4.5 ps, cooled it to 1400 K in 9 ps and then to 100 K, and relaxed it. r²SCAN at 500 eV (PAW, Γ point, dipole correction) then relaxed it for up to 12 steps, towards 0.12 eV/Å. Atoms tagged 0 stayed where the potentials put them, and those tagged 2 moved as one body. The undoped stacks' and crystalline oxides' values were calculated beforehand in the DFT code, with the same PAW files. A threshold shift is the vacuum step of a blank, which is the same stack with a layer of HfO₂, less this stack's.", "check_against_measurements": "This method missed its check: for six elements, differences between mean shifts were 0.32 V off, where 0.25 was allowed and predicting no change gives 0.44. That supports a large change's direction, and not its size. The other quantities are unchecked. No measured shift was compared for Th.", "limits": "There is no silicon channel, gate metal or fixed charge, and the layer was put at the interface by hand. The potentials have no explicit long-range electrostatics. PET-MAD's energies favour large dipoles more than r²SCAN's do, so it probably exaggerates differences between layers. The slab's free faces can set its gap. The melt's height is fixed by an assumed volume for each oxide, which the added thickness mostly repeats.", "note": "This is one small glass. Its step scatters from glass to glass by 0.6 to 1.2 V, depending on the layer, so only the mean of many is a prediction. A state's shares are as the DFT code divides it among the atoms, and another division would give other shares.", "zero_of_the_shifts": "The blank only adds HfO₂ to HfO₂, which should shift nothing, yet its vacuum step lies 0.26 ± 0.05 V from that of the stack with no layer, for an unknown cause. So the zero of these shifts is unsure by about that much, and those from the blank were mostly more negative than the measured ones.", "threshold_shift_of_all_cells_V": {"mean": -0.469, "standard_error": 0.066, "cells": 127, "mean_from_the_stack_with_no_layer": -0.197}, "r2SCAN": {"vacuum_step_hafnia_less_silica_eV": -0.083, "slab_gap_eV": 4.03, "highest_filled_state_shares": {"Si": 0.01, "O": 0.95, "Hf": 0.01, "Th": 0.03}, "lowest_empty_state_shares": {"Si": 0.1, "O": 0.52, "Hf": 0.01, "Th": 0.36}, "threshold_shift_V": -1.335, "largest_force_left_eV_per_angstrom": 0.073, "dopants": {"Th": {"effective_coordination_number": 5.26, "oxygen_bond_angstrom": 2.326, "share_of_its_oxygens_on_Si": 0.6, "share_of_its_oxygens_on_Hf": 0.57}}, "Si_O_Si_bridges": 37, "oxygens_on_one_Si": 23, "O_O_bonds": 0}, "structure_from_the_learned_potentials": {"cell_angstrom": [10.5, 10.5, 30.0], "elements": "Si O O Si Si Si Si O O Si Si O Si O O O O O O Si O O Si O O O O Si O Si O Si O O O O O O Si O O O Si O Si O Si Si O Si O Si Si O O Si O O O O O O O Si O Si O O O O O O O O O Hf Hf Hf O O O Hf O Hf O Hf O Hf Hf Hf O O O Hf O O Hf Hf O O Hf Hf O O O Hf O O Hf O O Hf O O O O O Hf Hf O O Hf O O Hf O O Hf Hf O O O O O O O O O O O Hf O O O O O O O O O Th O Th O O O Th O Th O Th Th O O Th O Th O", "tags": "000110000011010101110110011001011111011101001111100011011110010010101010121212222212222122112112112121211122111211212122112212222111211211211122111111111111111111111111", "positions_angstrom": [[0.76, 0.581, 6.013], [4.452, 4.374, 8.179], [8.65, 3.185, 6.902], [5.186, 6.86, 15.665], [8.568, 5.421, 10.072], [4.683, 7.5, 6.713], [5.706, 1.906, 6.106], [0.191, 9.733, 6.72], [2.17, 0.05, 5.361], [8.631, 1.666, 6.313], [2.055, 5.294, 13.348], [4.054, 7.287, 10.693], [9.533, 9.768, 7.862], [5.347, 10.382, 18.605], [4.379, 6.017, 6.1], [1.11, 6.463, 12.694], [1.183, 1.844, 6.938], [3.833, 1.964, 12.446], [7.352, 4.661, 10.796], [7.373, 0.442, 12.679], [5.341, 3.475, 5.841], [5.57, 10.057, 9.555], [7.284, 3.272, 11.853], [3.704, 10.429, 7.616], [3.813, 7.754, 8.068], [5.788, 10.38, 12.458], [9.575, 6.192, 11.081], [9.352, 4.511, 7.506], [2.787, 3.875, 6.202], [10.266, 2.501, 14.953], [4.206, 8.718, 5.722], [3.9, 0.571, 18.212], [0.16, 8.653, 11.617], [9.297, 1.395, 15.764], [8.238, 9.974, 13.631], [6.368, 9.924, 15.465], [7.197, 1.58, 5.563], [6.488, 8.147, 11.362], [3.21, 4.429, 9.236], [1.523, 3.966, 12.554], [8.646, 0.603, 7.556], [3.831, 3.964, 10.66], [1.56, 3.396, 7.15], [2.054, 3.38, 8.695], [3.065, 7.4, 9.459], [3.748, 7.396, 16.083], [10.262, 7.172, 12.19], [4.448, 2.446, 11.061], [1.944, 8.545, 9.707], [7.62, 7.162, 7.861], [9.89, 1.242, 5.32], [4.726, 0.668, 8.646], [6.314, 9.679, 10.962], [6.063, 2.529, 11.014], [8.622, 8.436, 7.858], [0.837, 9.511, 10.404], [7.6, 6.592, 9.379], [3.966, 1.541, 9.777], [7.327, 1.977, 13.171], [9.582, 4.357, 9.102], [0.354, 4.46, 6.871], [9.401, 7.618, 13.48], [4.675, 0.869, 5.386], [4.265, 4.461, 6.555], [10.22, 9.886, 9.3], [3.661, 10.243, 5.991], [2.467, 5.87, 9.275], [8.454, 5.859, 7.277], [3.611, 5.597, 13.109], [5.608, 1.663, 7.723], [8.903, 2.94, 11.559], [6.298, 7.531, 6.974], [3.694, 2.767, 15.42], [6.626, 1.522, 24.678], [9.18, 2.51, 18.147], [5.188, 1.52, 23.152], [4.896, 3.296, 19.974], [10.443, 5.016, 23.148], [6.3, 10.269, 22.865], [9.071, 5.014, 24.616], [3.774, 6.776, 22.672], [10.438, 1.52, 23.149], [6.435, 3.726, 18.875], [5.186, 8.522, 23.158], [3.772, 10.274, 22.67], [7.773, 10.269, 24.25], [9.032, 3.26, 22.664], [3.868, 6.222, 20.228], [7.776, 6.768, 24.25], [7.777, 3.265, 24.248], [2.684, 9.991, 14.314], [5.433, 5.114, 21.074], [3.815, 8.526, 24.63], [2.439, 8.92, 16.17], [2.494, 7.531, 20.187], [9.026, 6.77, 22.665], [6.083, 10.213, 20.47], [9.317, 10.382, 20.524], [1.374, 8.521, 24.677], [2.944, 4.304, 20.436], [2.523, 6.77, 24.254], [9.297, 4.451, 18.667], [6.309, 3.268, 22.857], [0.062, 1.5, 21.013], [0.929, 10.433, 16.265], [1.259, 3.176, 20.546], [1.06, 3.268, 22.857], [6.632, 5.016, 24.678], [0.267, 1.399, 17.559], [8.069, 4.961, 17.07], [5.303, 8.436, 21.115], [2.525, 3.268, 24.251], [10.28, 10.323, 18.755], [7.986, 5.904, 19.48], [1.052, 6.77, 22.864], [7.756, 8.861, 20.657], [1.05, 10.271, 22.864], [7.002, 7.044, 20.795], [2.521, 10.271, 24.254], [9.067, 8.52, 24.62], [6.418, 7.42, 16.584], [7.492, 8.251, 14.774], [3.816, 1.521, 24.626], [3.781, 3.267, 22.668], [6.3, 5.571, 18.02], [6.301, 6.771, 22.866], [1.38, 5.018, 24.677], [10.437, 8.521, 23.15], [5.192, 5.018, 23.153], [7.669, 0.58, 19.537], [10.4, 4.509, 20.481], [0.002, 8.787, 20.911], [9.023, 10.271, 22.663], [4.208, 5.091, 18.459], [5.309, 1.542, 20.958], [6.627, 8.519, 24.68], [1.382, 8.076, 17.665], [1.062, 7.989, 15.008], [1.374, 1.524, 24.678], [9.545, 3.918, 14.702], [1.401, 8.922, 19.406], [5.333, 5.231, 16.017], [3.82, 5.019, 24.622], [9.066, 1.515, 24.623], [7.725, 0.058, 11.11], [9.018, 8.673, 15.938], [0.192, 1.677, 13.608], [2.68, 10.439, 19.07], [1.41, 2.695, 18.616], [5.637, 6.983, 19.284], [0.03, 9.809, 14.297], [6.557, 4.294, 12.987], [7.368, 0.529, 17.084], [6.386, 2.117, 16.148], [5.615, 7.298, 14.131], [7.968, 6.178, 14.813], [7.255, 3.971, 15.109], [1.711, 5.21, 14.96], [0.501, 2.479, 11.466], [3.694, 0.104, 16.673], [10.113, 6.324, 15.682], [4.341, 0.872, 14.43], [0.971, 2.689, 16.018], [0.246, 5.187, 17.54], [5.42, 6.249, 12.033], [4.018, 2.186, 18.441], [2.758, 4.043, 16.78], [1.242, 0.416, 11.079]]}, "structure_after_r2SCAN": {"cell_angstrom": [10.5, 10.5, 30.0], "elements": "Si O O Si Si Si Si O O Si Si O Si O O O O O O Si O O Si O O O O Si O Si O Si O O O O O O Si O O O Si O Si O Si Si O Si O Si Si O O Si O O O O O O O Si O Si O O O O O O O O O Hf Hf Hf O O O Hf O Hf O Hf O Hf Hf Hf O O O Hf O O Hf Hf O O Hf Hf O O O Hf O O Hf O O Hf O O O O O Hf Hf O O Hf O O Hf O O Hf Hf O O O O O O O O O O O Hf O O O O O O O O O Th O Th O O O Th O Th O Th Th O O Th O Th O", "tags": "000110000011010101110110011001011111011101001111100011011110010010101010121212222212222122112112112121211122111211212122112212222111211211211122111111111111111111111111", "positions_angstrom": [[0.76, 0.581, 6.013], [4.452, 4.374, 8.179], [8.65, 3.185, 6.902], [5.242, 6.64, 15.64], [8.499, 5.354, 10.036], [4.683, 7.5, 6.713], [5.706, 1.906, 6.106], [0.191, 9.733, 6.72], [2.17, 0.05, 5.361], [8.631, 1.666, 6.313], [1.989, 5.164, 13.354], [3.969, 7.328, 10.708], [9.533, 9.768, 7.862], [5.392, 10.018, 18.49], [4.379, 6.017, 6.1], [0.881, 6.247, 12.81], [1.183, 1.844, 6.938], [3.847, 1.897, 12.427], [7.25, 4.542, 10.613], [7.382, 0.383, 12.604], [5.341, 3.475, 5.841], [5.564, 10.041, 9.523], [7.266, 3.206, 11.729], [3.704, 10.429, 7.616], [3.813, 7.754, 8.068], [5.798, 10.323, 12.388], [9.431, 6.065, 11.134], [9.352, 4.511, 7.506], [2.787, 3.875, 6.202], [10.314, 2.338, 14.897], [4.206, 8.718, 5.722], [3.95, 0.22, 18.13], [0.177, 8.437, 11.522], [9.391, 1.181, 15.656], [8.229, 9.981, 13.605], [6.254, 9.654, 15.311], [7.197, 1.58, 5.563], [6.452, 8.068, 11.302], [3.216, 4.416, 9.241], [1.547, 3.84, 12.51], [8.646, 0.603, 7.556], [3.856, 3.942, 10.653], [1.56, 3.396, 7.15], [2.054, 3.38, 8.695], [3.036, 7.395, 9.438], [3.783, 7.167, 16.0], [10.14, 7.054, 12.2], [4.432, 2.389, 11.045], [1.882, 8.518, 9.576], [7.62, 7.162, 7.861], [9.89, 1.242, 5.32], [4.726, 0.668, 8.646], [6.309, 9.605, 10.917], [6.042, 2.427, 10.924], [8.622, 8.436, 7.858], [0.802, 9.41, 10.386], [7.585, 6.58, 9.366], [3.907, 1.519, 9.75], [7.318, 1.935, 13.044], [9.582, 4.357, 9.102], [0.354, 4.46, 6.871], [9.227, 7.67, 13.367], [4.675, 0.869, 5.386], [4.265, 4.461, 6.555], [10.196, 9.902, 9.308], [3.661, 10.243, 5.991], [2.467, 5.85, 9.261], [8.454, 5.859, 7.277], [3.5, 5.591, 13.039], [5.608, 1.663, 7.723], [8.884, 2.898, 11.444], [6.298, 7.531, 6.974], [3.768, 2.572, 15.413], [6.72, 1.164, 24.569], [9.227, 2.158, 18.093], [5.282, 1.163, 23.043], [4.984, 2.963, 19.907], [10.538, 4.658, 23.039], [6.395, 9.912, 22.756], [9.165, 4.657, 24.507], [3.869, 6.418, 22.564], [10.532, 1.162, 23.04], [6.541, 3.399, 18.843], [5.28, 8.164, 23.049], [3.867, 9.916, 22.56], [7.868, 9.911, 24.141], [9.127, 2.903, 22.556], [3.953, 5.912, 20.183], [7.87, 6.41, 24.141], [7.871, 2.908, 24.139], [2.728, 9.75, 14.226], [5.537, 4.771, 20.985], [3.909, 8.168, 24.521], [2.449, 8.683, 16.004], [2.514, 7.117, 19.937], [9.121, 6.413, 22.556], [6.155, 9.861, 20.34], [9.389, 10.036, 20.409], [1.468, 8.163, 24.568], [3.011, 3.995, 20.366], [2.618, 6.413, 24.145], [9.303, 4.083, 18.629], [6.404, 2.911, 22.748], [0.151, 1.15, 20.913], [0.972, 10.185, 16.182], [1.344, 2.841, 20.475], [1.154, 2.91, 22.748], [6.726, 4.659, 24.569], [0.323, 1.115, 17.489], [8.109, 4.6, 17.01], [5.367, 8.079, 21.013], [2.62, 2.91, 24.142], [10.365, 10.002, 18.652], [8.065, 5.583, 19.39], [1.147, 6.412, 22.755], [7.834, 8.507, 20.565], [1.145, 9.914, 22.754], [7.087, 6.7, 20.708], [2.616, 9.914, 24.145], [9.161, 8.163, 24.511], [6.461, 7.186, 16.562], [7.533, 8.055, 14.683], [3.911, 1.163, 24.517], [3.876, 2.909, 22.56], [6.349, 5.243, 17.951], [6.396, 6.414, 22.757], [1.474, 4.66, 24.568], [10.532, 8.163, 23.041], [5.287, 4.66, 23.044], [7.74, 0.19, 19.404], [10.469, 4.15, 20.41], [0.082, 8.433, 20.78], [9.117, 9.913, 22.554], [4.318, 4.721, 18.414], [5.407, 1.186, 20.861], [6.721, 8.162, 24.571], [1.277, 7.706, 17.443], [0.982, 7.842, 14.88], [1.468, 1.166, 24.57], [9.584, 3.742, 14.669], [1.398, 8.527, 19.216], [5.386, 5.004, 15.952], [3.914, 4.662, 24.513], [9.161, 1.157, 24.514], [7.739, -0.039, 11.045], [8.851, 8.793, 15.945], [0.208, 1.574, 13.5], [2.731, 10.004, 18.931], [1.498, 2.358, 18.539], [5.713, 6.647, 19.205], [0.03, 9.731, 14.203], [6.605, 4.265, 12.87], [7.439, 0.174, 16.886], [6.497, 1.828, 15.882], [5.701, 7.029, 14.095], [8.177, 6.054, 14.887], [7.289, 3.786, 15.006], [1.725, 5.02, 14.972], [0.505, 2.387, 11.392], [3.713, -0.148, 16.572], [10.228, 6.148, 15.795], [4.394, 0.696, 14.414], [1.035, 2.447, 15.946], [0.286, 4.837, 17.538], [5.337, 6.166, 11.969], [4.077, 1.825, 18.415], [2.788, 3.764, 16.802], [1.206, 0.259, 11.157]]}, "run_times": ["melt and quench of 2 cells with the learned potential PET-MAD, 64 runs (168 atoms): 2,776 to 5,001 s each on 4 vCPUs (AMD EPYC, Intel Xeon).", "r²SCAN relaxation, 127 runs (168 atoms): 162 to 802 s each on 16 vCPUs (AMD EPYC, Intel Xeon).", "HSE06 single point, 4 runs (168 atoms): 509 to 933 s each on 16 vCPUs (AMD EPYC, Intel Xeon)."]}